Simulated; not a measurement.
{"material": "amorphous Mg₀.₆P₀.₄O₁.₆ on monolayer WS₂", "family": "amorphous insulators on monolayer channels", "design": {"channel": "WS2", "host": "Mg", "guest": "P", "share": 0.4, "nitrogen": 0}, "what": "one periodic stack of amorphous Mg₀.₆P₀.₄O₁.₆ and monolayer WS₂, with two interfaces", "formula": "Mg30W12H8O84P20S24", "method": "A stack is periodic, with one perfect trigonal prismatic sheet of 12 formula units between the two faces of a film of the insulator. The film was melted and quenched alone by the learned potential PET-MAD, with every mass set to 25 u, and four hydrogens on each face, which extra anions balance (two H₂O in an oxide). Restraints kept it within 21 Å, the anions apart, and each hydrogen on an anion near its face. That potential, with D3's dispersion, laid the sheet on the film and set the stack's height. Then r²SCAN+rVV10 relaxed its atoms for up to about eight steps at Γ, and r²SCAN at one other k-point lined up the sheet and the film's middle by the potentials at their atoms. The insulator's edges are medians over 6 cells of the glass alone, which PET-MAD quenched and r²SCAN relaxed. They are from PBE0 with 1/ε∞ of exact exchange, in one snapshot of PET-MAD's zero-point and 300 K vibrations. The sheet is cut from the 2H crystal, as r²SCAN+rVV10 relaxes that. Its edges are the free sheet's in HSE06, each moved as spin–orbit coupling moves r²SCAN's. The code is our DFT code, but for the crystal, the spin–orbit shifts and the glass's ε∞, which are VASP's.", "check_against_measurements": {"summary": "This method failed its check, against 20 barriers for holes by photoemission on MoS₂ and WS₂ of one or more layers. A change of insulator was 1.31 eV off (root mean square), where 0.5 was allowed and predicting no change gives 1.28. The values were 1.0 eV off, and the worst, one each of TiO₂ and ZnO, 2.5 eV. Three changes of channel on silica were 0.95 eV off, against 0.57. Six conduction edges by internal photoemission were from 0.4 eV too low to 1.4 eV too high. These figures are from before hydrogen was tethered to the anions in the melt. The channel's gap, which the barrier for electrons subtracts, is unchecked, as are the density, the permittivity and the bonds.", "properties": {}}, "caveats": ["The barriers rest on the dipoles of the film's faces, which the potential and the assumed amount of hydrogen set, and the standard errors leave that out. The potential feels no long-range field, and nothing keeps a film unpolarised. So a stack's barriers are for the film's middle, between faces whose own can differ by 2 eV. An insulator that is grown on a sheet may meet it quite differently, and its screening of the sheet's gap isn't included.", "A stack has a gap if r²SCAN gives it over 0.3 eV at its one k-point. The others are averaged in, and the mean is unsound if they are the majority.", "By our own rule, a cell is partly crystallised if its cations' strongest Bragg peak is over half a perfect crystal's. Glassy ones have 0.15 to 0.4 of it, and some lie between.", "The hybrid's gaps of these glasses can miss those of real films by about 2 eV either way. Silica's is 9.9 eV against a measured 8.9 (Afanas'ev and Stesmans, 2000).", "The quick quench leaves defects in some films, such as molecules of water, or silicon with under four anions."], "this_stack": {"electron_barrier_ev": 2.883, "hole_barrier_ev": 3.426, "r2scan_gap_at_one_k_point_ev": 2.41}, "mean_of_all_stacks": {"electron_barrier_ev": 3.251, "hole_barrier_ev": 3.06, "percent_with_a_gap": 62.5}, "partly_crystallised": false, "strongest_bragg_peak_of_the_cations": 0.185, "closest_pair_across_without_hydrogen": {"atoms": "S–Mg", "angstrom": 2.83}, "hydrogens_on_no_anion": 0, "oxygens_with_two_or_more_hydrogens": 2, "quench_ps": 15.0, "structure_from_learned_potential": {"lattice_angstrom": [[10.97, 0.0, 0.0], [-5.485, 9.5, 0.0], [0.0, 0.0, 25.422]], "sites_fractional": [["W", 0.1851, 0.6735, 0.0688], ["S", 0.8516, 0.3392, 0.008], ["S", 0.8518, 0.3406, 0.1306], ["W", 0.3511, 0.0061, 0.0696], ["S", 0.0184, 0.6739, 0.0077], ["S", 0.0183, 0.6732, 0.1302], ["W", 0.1854, 0.1731, 0.0693], ["S", 0.8519, 0.8408, 0.0081], ["S", 0.8506, 0.8383, 0.1313], ["W", 0.3533, 0.5068, 0.0677], ["S", 0.017, 0.1712, 0.0087], ["S", 0.02, 0.1735, 0.1319], ["W", 0.518, 0.8394, 0.0692], ["S", 0.1834, 0.5056, 0.0072], ["S", 0.1881, 0.5067, 0.1285], ["W", 0.5183, 0.3406, 0.0688], ["S", 0.1846, 0.0058, 0.0082], ["S", 0.1843, 0.0065, 0.1311], ["W", 0.6847, 0.6733, 0.0692], ["S", 0.3511, 0.3384, 0.0071], ["S", 0.3525, 0.3416, 0.1298], ["W", 0.851, 0.0054, 0.0705], ["S", 0.5198, 0.6747, 0.0069], ["S", 0.5174, 0.6724, 0.1303], ["W", 0.685, 0.1728, 0.0695], ["S", 0.3518, 0.8405, 0.0082], ["S", 0.3506, 0.839, 0.1308], ["W", 0.8518, 0.5069, 0.0691], ["S", 0.518, 0.1726, 0.0079], ["S", 0.5182, 0.1747, 0.1301], ["W", 0.0173, 0.8396, 0.0696], ["S", 0.6853, 0.507, 0.0077], ["S", 0.6851, 0.5066, 0.1306], ["W", 0.0181, 0.3388, 0.0695], ["S", 0.686, 0.0069, 0.0082], ["S", 0.6835, 0.006, 0.131], ["O", 0.5673, 0.2496, 0.44], ["Mg", 0.8546, 0.1221, 0.7039], ["O", 0.1295, 0.9632, 0.5209], ["O", 0.7937, 0.2417, 0.6735], ["P", 0.7303, 0.3214, 0.703], ["Mg", 0.9768, 0.2394, 0.8394], ["P", 0.9697, 0.1992, 0.4138], ["O", 0.4133, 0.7005, 0.6844], ["O", 0.6739, 0.4584, 0.378], ["Mg", 0.6052, 0.5772, 0.3405], ["O", 0.3242, 0.644, 0.5656], ["P", 0.6354, 0.3087, 0.5981], ["P", 0.6758, 0.0659, 0.387], ["O", 0.9914, 0.2803, 0.7628], ["O", 0.042, 0.3527, 0.5964], ["O", 0.3155, 0.256, 0.2513], ["O", 0.2169, 0.9264, 0.8194], ["Mg", 0.8042, 0.8655, 0.3805], ["O", 0.6738, 0.6327, 0.8734], ["Mg", 0.0462, 0.8436, 0.4145], ["Mg", 0.057, 0.7893, 0.7747], ["O", 0.8815, 0.3593, 0.8467], ["O", 0.7881, 0.4064, 0.5871], ["O", 0.8366, 0.5329, 0.8983], ["O", 0.6104, 0.7037, 0.3986], ["O", 0.5904, 0.9739, 0.4334], ["Mg", 0.4259, 0.0979, 0.389], ["O", 0.2591, 0.3663, 0.625], ["O", 0.4652, 0.4209, 0.7082], ["O", 0.281, 0.1234, 0.639], ["O", 0.8455, 0.4733, 0.7037], ["O", 0.1741, 0.7446, 0.3069], ["P", 0.9429, 0.9625, 0.7826], ["O", 0.8692, 0.4295, 0.2987], ["O", 0.9632, 0.9828, 0.2669], ["O", 0.8173, 0.9162, 0.5691], ["Mg", 0.193, 0.4193, 0.3354], ["O", 0.1087, 0.3036, 0.8945], ["P", 0.9093, 0.831, 0.2895], ["O", 0.3219, 0.2046, 0.4957], ["O", 0.5816, 0.9025, 0.5645], ["P", 0.8846, 0.4957, 0.8421], ["O", 0.2617, 0.1974, 0.8946], ["O", 0.0049, 0.6208, 0.818], ["O", 0.3249, 0.4665, 0.5029], ["O", 0.2715, 0.6198, 0.3632], ["Mg", 0.254, 0.9888, 0.5879], ["P", 0.5766, 0.7803, 0.6817], ["O", 0.4699, 0.5158, 0.7976], ["O", 0.3735, 0.4213, 0.3315], ["O", 0.7353, 0.4741, 0.8174], ["Mg", 0.4604, 0.3944, 0.5142], ["O", 0.1951, 0.5257, 0.7891], ["O", 0.0683, 0.3551, 0.4015], ["P", 0.1365, 0.4056, 0.7504], ["Mg", 0.1061, 0.0256, 0.6717], ["P", 0.4108, 0.3231, 0.2989], ["O", 0.9901, 0.1675, 0.4705], ["Mg", 0.2195, 0.1091, 0.8251], ["Mg", 0.9977, 0.6143, 0.2724], ["O", 0.972, 0.0969, 0.3751], ["O", 0.1383, 0.5195, 0.4946], ["Mg", 0.6629, 0.6778, 0.7938], ["Mg", 0.5305, 0.9881, 0.6252], ["O", 0.5653, 0.4254, 0.2828], ["O", 0.5357, 0.3626, 0.5807], ["Mg", 0.2577, 0.5543, 0.6329], ["O", 0.639, 0.7365, 0.7243], ["Mg", 0.9446, 0.4427, 0.6366], ["O", 0.8862, 0.8491, 0.4508], ["O", 0.139, 0.4613, 0.6958], ["O", 0.1714, 0.7674, 0.7162], ["Mg", 0.4061, 0.3151, 0.6443], ["O", 0.5781, 0.155, 0.5845], ["Mg", 0.0209, 0.5069, 0.4333], ["Mg", 0.296, 0.6987, 0.7469], ["P", 0.1692, 0.7782, 0.6552], ["O", 0.8084, 0.1455, 0.2421], ["P", 0.1029, 0.2571, 0.6133], ["O", 0.8278, 0.4428, 0.4473], ["Mg", 0.6961, 0.6882, 0.4648], ["O", 0.4642, 0.0716, 0.8487], ["O", 0.3166, 0.837, 0.8896], ["O", 0.391, 0.2576, 0.7876], ["O", 0.0698, 0.5297, 0.2238], ["Mg", 0.4661, 0.7571, 0.4011], ["P", 0.6604, 0.8181, 0.5698], ["O", 0.1156, 0.6328, 0.6312], ["P", 0.4003, 0.3903, 0.7617], ["O", 0.9395, 0.7453, 0.2513], ["Mg", 0.676, 0.337, 0.3154], ["O", 0.3848, 0.7201, 0.4733], ["O", 0.0907, 0.1731, 0.5636], ["O", 0.6558, 0.2476, 0.7525], ["O", 0.3199, 0.8783, 0.6328], ["O", 0.8373, 0.9928, 0.7573], ["O", 0.8767, 0.8049, 0.7974], ["Mg", 0.9634, 0.9896, 0.5137], ["Mg", 0.1189, 0.1675, 0.2424], ["O", 0.0141, 0.0656, 0.829], ["O", 0.9762, 0.8504, 0.3451], ["O", 0.0641, 0.2792, 0.2848], ["O", 0.2338, 0.3339, 0.7546], ["P", 0.298, 0.5929, 0.5097], ["O", 0.3926, 0.8485, 0.7957], ["O", 0.6087, 0.3049, 0.662], ["O", 0.8186, 0.1877, 0.4118], ["P", 0.2673, 0.0496, 0.4891], ["Mg", 0.4848, 0.9201, 0.5014], ["P", 0.6768, 0.4048, 0.4344], ["O", 0.3625, 0.9984, 0.5152], ["P", 0.6846, 0.5038, 0.8766], ["O", 0.0808, 0.8449, 0.6391], ["Mg", 0.1111, 0.3276, 0.5159], ["Mg", 0.943, 0.3449, 0.252], ["O", 0.1105, 0.6992, 0.403], ["O", 0.7514, 0.7652, 0.3039], ["O", 0.6122, 0.1381, 0.3566], ["O", 0.6342, 0.9403, 0.6777], ["Mg", 0.5586, 0.2515, 0.8156], ["O", 0.6113, 0.702, 0.5296], ["O", 0.364, 0.8722, 0.3757], ["O", 0.5698, 0.1753, 0.2534], ["O", 0.0238, 0.1553, 0.6595], ["P", 0.2284, 0.7368, 0.36], ["O", 0.2412, 0.007, 0.4305], ["O", 0.0679, 0.983, 0.7465], ["O", 0.6331, 0.4891, 0.4725], ["O", 0.7135, 0.9793, 0.3505], ["P", 0.3524, 0.9232, 0.836], ["O", 0.6134, 0.7374, 0.6258], ["O", 0.4073, 0.2061, 0.3331], ["O", 0.5653, 0.3612, 0.8896], ["Mg", 0.8838, 0.093, 0.3004], ["H", 0.5523, 0.2082, 0.2205], ["H", 0.1652, 0.5761, 0.2122], ["H", 0.71, 0.1128, 0.2376], ["H", 0.4777, 0.1184, 0.269], ["H", 0.3594, 0.2631, 0.9024], ["H", 0.2811, 0.7381, 0.8834], ["H", 0.1376, 0.3887, 0.9138], ["H", 0.2032, 0.2493, 0.8989]]}, "structure_after_r2scan": {"lattice_angstrom": [[10.97, 0.0, 0.0], [-5.485, 9.5, 0.0], [0.0, 0.0, 25.422]], "sites_fractional": [["W", 0.2484, 0.6763, 0.0704], ["S", 0.9164, 0.343, 0.0087], ["S", 0.9141, 0.3423, 0.132], ["W", 0.4151, 0.0091, 0.0702], ["S", 0.0818, 0.6761, 0.0083], ["S", 0.0817, 0.6774, 0.1318], ["W", 0.2497, 0.1763, 0.0711], ["S", 0.9148, 0.8427, 0.0085], ["S", 0.9156, 0.8426, 0.1322], ["W", 0.4159, 0.5095, 0.0705], ["S", 0.0825, 0.176, 0.0098], ["S", 0.0818, 0.175, 0.1333], ["W", 0.5818, 0.8423, 0.0703], ["S", 0.2483, 0.509, 0.0089], ["S", 0.2501, 0.5101, 0.132], ["W", 0.5821, 0.343, 0.0704], ["S", 0.2491, 0.0106, 0.0085], ["S", 0.2487, 0.0086, 0.1324], ["W", 0.7486, 0.6765, 0.0707], ["S", 0.4152, 0.3424, 0.0089], ["S", 0.417, 0.3438, 0.1325], ["W", 0.9147, 0.0084, 0.0707], ["S", 0.5819, 0.6758, 0.0086], ["S", 0.582, 0.6763, 0.1325], ["W", 0.749, 0.1755, 0.0701], ["S", 0.4154, 0.8426, 0.0088], ["S", 0.4153, 0.8428, 0.1321], ["W", 0.9154, 0.5099, 0.0704], ["S", 0.5821, 0.1762, 0.0084], ["S", 0.5825, 0.176, 0.1314], ["W", 0.082, 0.8432, 0.0701], ["S", 0.7479, 0.5098, 0.0094], ["S", 0.7488, 0.5096, 0.1325], ["W", 0.0822, 0.3429, 0.071], ["S", 0.749, 0.0089, 0.0083], ["S", 0.7476, 0.0081, 0.1318], ["O", 0.5367, 0.2615, 0.4447], ["Mg", 0.8394, 0.122, 0.7018], ["O", 0.0998, 0.9637, 0.5234], ["O", 0.7754, 0.2433, 0.6746], ["P", 0.7105, 0.3217, 0.7028], ["Mg", 0.9633, 0.2413, 0.84], ["P", 0.9522, 0.1899, 0.4068], ["O", 0.409, 0.7156, 0.6835], ["O", 0.6565, 0.4568, 0.3767], ["Mg", 0.5782, 0.571, 0.3386], ["O", 0.3015, 0.6264, 0.5643], ["P", 0.6145, 0.3018, 0.5972], ["P", 0.6521, 0.0625, 0.3891], ["O", 0.9896, 0.2891, 0.7632], ["O", 0.0226, 0.3652, 0.6123], ["O", 0.2938, 0.2444, 0.25], ["O", 0.215, 0.9361, 0.8222], ["Mg", 0.7766, 0.8607, 0.3771], ["O", 0.6696, 0.6393, 0.8743], ["Mg", 0.0169, 0.8363, 0.412], ["Mg", 0.057, 0.8007, 0.7767], ["O", 0.8674, 0.3607, 0.8438], ["O", 0.7652, 0.4052, 0.5853], ["O", 0.8379, 0.5433, 0.8952], ["O", 0.5843, 0.6989, 0.3964], ["O", 0.5661, 0.9702, 0.4353], ["Mg", 0.4004, 0.0995, 0.3917], ["O", 0.2386, 0.363, 0.6222], ["O", 0.4418, 0.4139, 0.7073], ["O", 0.2624, 0.1226, 0.6378], ["O", 0.8218, 0.4757, 0.7024], ["O", 0.1495, 0.7532, 0.3093], ["P", 0.9353, 0.9692, 0.7839], ["O", 0.8462, 0.4246, 0.2909], ["O", 0.9322, 0.9682, 0.2631], ["O", 0.797, 0.9291, 0.5674], ["Mg", 0.1649, 0.4233, 0.324], ["O", 0.0976, 0.3129, 0.8953], ["P", 0.8807, 0.8181, 0.2869], ["O", 0.2789, 0.205, 0.4941], ["O", 0.5529, 0.8977, 0.5663], ["P", 0.8794, 0.5014, 0.839], ["O", 0.2562, 0.2133, 0.8924], ["O", 0.0023, 0.6233, 0.8145], ["O", 0.3442, 0.4775, 0.4977], ["O", 0.247, 0.6205, 0.3613], ["Mg", 0.2321, 0.9853, 0.5882], ["P", 0.5705, 0.7869, 0.6817], ["O", 0.4728, 0.5127, 0.798], ["O", 0.3447, 0.4208, 0.3258], ["O", 0.7313, 0.4855, 0.8153], ["Mg", 0.4602, 0.3778, 0.506], ["O", 0.1925, 0.5229, 0.8005], ["O", 0.0432, 0.3452, 0.392], ["P", 0.1398, 0.4112, 0.7583], ["Mg", 0.0917, 0.0292, 0.6732], ["P", 0.3835, 0.317, 0.2983], ["O", 0.994, 0.1617, 0.4607], ["Mg", 0.2094, 0.116, 0.8243], ["Mg", 0.9865, 0.6113, 0.2709], ["O", 0.9405, 0.0832, 0.367], ["O", 0.1326, 0.4906, 0.4899], ["Mg", 0.6592, 0.6808, 0.7932], ["Mg", 0.5144, 0.987, 0.6284], ["O", 0.5398, 0.4154, 0.2835], ["O", 0.5112, 0.3487, 0.5776], ["Mg", 0.2349, 0.5488, 0.6333], ["O", 0.631, 0.7391, 0.7239], ["Mg", 0.9184, 0.4545, 0.6354], ["O", 0.8606, 0.8489, 0.4479], ["O", 0.1714, 0.4891, 0.7066], ["O", 0.1668, 0.7738, 0.7187], ["Mg", 0.385, 0.3153, 0.6415], ["O", 0.5634, 0.149, 0.5843], ["Mg", 0.0084, 0.4953, 0.4328], ["Mg", 0.2832, 0.6895, 0.7481], ["P", 0.157, 0.7813, 0.6581], ["O", 0.7695, 0.1397, 0.2409], ["P", 0.0782, 0.2628, 0.6135], ["O", 0.8096, 0.425, 0.4422], ["Mg", 0.671, 0.6911, 0.4631], ["O", 0.4662, 0.0676, 0.8509], ["O", 0.3053, 0.8358, 0.8918], ["O", 0.3896, 0.2542, 0.788], ["O", 0.0866, 0.5245, 0.2369], ["Mg", 0.4416, 0.755, 0.4003], ["P", 0.6418, 0.8234, 0.5695], ["O", 0.1008, 0.6342, 0.6353], ["P", 0.3949, 0.3857, 0.7632], ["O", 0.9128, 0.7312, 0.2499], ["Mg", 0.6578, 0.3341, 0.3139], ["O", 0.3635, 0.7181, 0.4735], ["O", 0.0537, 0.1861, 0.561], ["O", 0.6384, 0.2509, 0.7529], ["O", 0.3038, 0.8796, 0.6326], ["O", 0.831, 0.9991, 0.7574], ["O", 0.8711, 0.8109, 0.7973], ["Mg", 0.933, 0.9881, 0.5101], ["Mg", 0.0965, 0.1514, 0.2436], ["O", 0.0011, 0.0688, 0.8315], ["O", 0.947, 0.8399, 0.3425], ["O", 0.0326, 0.261, 0.2799], ["O", 0.2268, 0.3283, 0.7642], ["P", 0.2898, 0.5834, 0.5077], ["O", 0.3767, 0.8418, 0.7974], ["O", 0.5878, 0.3009, 0.6609], ["O", 0.8, 0.1729, 0.4142], ["P", 0.2326, 0.0482, 0.4895], ["Mg", 0.4578, 0.9194, 0.5028], ["P", 0.6653, 0.4087, 0.4333], ["O", 0.3377, 0.0087, 0.5147], ["P", 0.6833, 0.5121, 0.8753], ["O", 0.0648, 0.8447, 0.643], ["Mg", 0.1477, 0.3088, 0.5014], ["Mg", 0.921, 0.3359, 0.2471], ["O", 0.0863, 0.6933, 0.4049], ["O", 0.7228, 0.7549, 0.301], ["O", 0.5941, 0.1467, 0.3631], ["O", 0.6327, 0.9483, 0.6781], ["Mg", 0.5539, 0.2508, 0.8196], ["O", 0.5964, 0.7104, 0.5287], ["O", 0.339, 0.8726, 0.3784], ["O", 0.529, 0.1581, 0.2579], ["O", 0.0064, 0.1512, 0.6583], ["P", 0.2042, 0.7377, 0.3612], ["O", 0.2082, 0.0041, 0.4313], ["O", 0.0658, 0.9948, 0.7497], ["O", 0.6419, 0.505, 0.4724], ["O", 0.6785, 0.9734, 0.3496], ["P", 0.3459, 0.923, 0.8381], ["O", 0.6062, 0.7436, 0.6256], ["O", 0.3727, 0.2035, 0.3364], ["O", 0.568, 0.368, 0.8894], ["Mg", 0.8485, 0.0792, 0.2951], ["H", 0.5123, 0.1912, 0.2249], ["H", 0.1694, 0.5693, 0.2157], ["H", 0.6711, 0.1101, 0.2397], ["H", 0.437, 0.107, 0.2742], ["H", 0.3535, 0.28, 0.9006], ["H", 0.2606, 0.7361, 0.8848], ["H", 0.1503, 0.4133, 0.8991], ["H", 0.1936, 0.2622, 0.897]]}, "definitions": "The barrier for holes is the channel's valence edge less the insulator's, and that for electrons is the insulator's conduction edge less the channel's. By our own rule, the glass's valence edge passes over one filled level for every 20 anions, which in oxides usually puts it 0.2 to 0.7 eV under the highest, and with nitrogen can put it further. Its conduction edge passes over up to as many empty levels that are spread over fewer than ten atoms.", "run_times": ["r²SCAN and HSE06 on the channel in our DFT code, 2 runs (3 to 12 atoms): 22 to 28 s each on 16 vCPUs (AMD EPYC, Intel Xeon).", "melt, quench and vibrations of the glass with PET-MAD, 6 runs (117 atoms): 2,552 to 2,746 s each on 4 vCPUs (AMD EPYC).", "r²SCAN relaxation of the glass in our DFT code, 6 runs (117 atoms): 123 to 1,277 s each on 16 vCPUs (AMD EPYC, Intel Xeon).", "levels of the glass in our DFT code, once with HSE06 and twice with dielectric-dependent PBE0, 6 runs (117 atoms): 252 to 378 s each on 16 vCPUs (AMD EPYC, Intel Xeon).", "melt and quench of the film with PET-MAD, 16 runs (142 atoms): 2,325 to 3,486 s each on 4 vCPUs (AMD EPYC).", "relaxation of the sheet on the film with PET-MAD and D3, 16 runs (178 atoms): 477 to 823 s each on 4 vCPUs (AMD EPYC, Intel Xeon).", "r²SCAN+rVV10 relaxation of the stack in our DFT code, 16 runs (178 atoms): 69 to 253 s each on 16 vCPUs (AMD EPYC, Intel Xeon)."]}